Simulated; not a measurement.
{"formula": "MnIn2OsO8", "space_group": "Cmmm", "property": "electric field gradients and quadrupole couplings", "method": {"name": "r²SCAN+U (U = 1.7 eV on Mn)", "program": "dft", "known_error": "These runs use the DFT code's usual PAW data, as the ground state did."}, "notes": ["The gradients are for atoms at rest. Vzz is the tensor's principal value of largest size. A coupling is the size of eQVzz/h, for the isotope's tabulated quadrupole moment Q (Stone, IAEA, INDC(NDS)-0833, 2021). A site's number counts its element's sites in the structure's order.", "Spin–orbit coupling is left out, which can move the gradients at and beside In and Os. In our tests it moved some heavy elements' by next to nothing, and Bi's in Bi₂Se₃ by over half.", "We haven't compared a gradient at Os with measurement, so the known error doesn't cover it.", "The gradients are those of the magnetic state, whose order, uneven filling of the orbitals or slight distortion can give a site a gradient or an asymmetry that the structure's symmetry forbids. Where it makes a site's atoms differ, the largest is given. An NQR line leaves out the hyperfine field of that order, which would split it.", "The gradient at Os depends on how its open d shell is filled, which spin–orbit coupling, left out here, can change. In our tests on four salts of Fe with nearly degenerate d orbitals, the splittings were mostly 1.6 to 3 times too large.", "The remaining notes are on the crystal's structure and ground state.", "The ground state's two gaps alone don't show whether spin–orbit coupling has inverted the bands.", "The magnetic orders were compared without spin–orbit coupling, which is strong on Os, and can change which is lowest.", "r²SCAN+U can choose the wrong magnetic order, or give one to a crystal that really has none."], "caution": "The crystal's structure or ground state is in some doubt; see the notes after the results.", "structure": {"cell": {"a": 6.518, "b": 6.851, "c": 6.419}, "sites": [["Mn", "2a", 0, 0, 0], ["In", "4l", 0, 0.5, 0.2438], ["Os", "2d", 0, 0, 0.5], ["O", "4g", 0.2866, 0, 0], ["O", "4h", 0.2863, 0, 0.5], ["O", "8n", 0, 0.1813, 0.2799]], "relaxed_in": "r²SCAN+U (U = 1.7 eV on Mn)", "starting_structure": "a calculated one from the Alexandria database"}, "values": {"sites": {"Mn": {"Vzz_1e21_V_per_m2": -3.47, "asymmetry": 0.09, "isotope": "55Mn", "quadrupole_coupling_size_MHz": 27.7, "highest_NQR_line_MHz": 8.28}, "In": {"Vzz_1e21_V_per_m2": 6.63, "asymmetry": 0.66, "isotope": "115In", "quadrupole_coupling_size_MHz": 124, "highest_NQR_line_MHz": 19.9}, "Os": {"Vzz_1e21_V_per_m2": 23.1, "asymmetry": 0.64, "Vzz_axis": "along a (towards a neighbouring O)", "isotope": "189Os", "quadrupole_coupling_size_MHz": 481, "highest_NQR_line_MHz": 256}, "O1": {"Vzz_1e21_V_per_m2": -8.41, "asymmetry": 0.36, "isotope": "17O", "quadrupole_coupling_size_MHz": 5.21, "highest_NQR_line_MHz": 1.52}, "O2": {"Vzz_1e21_V_per_m2": 4.86, "asymmetry": 0.8, "isotope": "17O", "quadrupole_coupling_size_MHz": 3.01, "highest_NQR_line_MHz": 0.824}, "O3": {"Vzz_1e21_V_per_m2": 3.81, "asymmetry": 0.08, "isotope": "17O", "quadrupole_coupling_size_MHz": 2.36, "highest_NQR_line_MHz": 0.706}}}, "ground_state": {"method": "r²SCAN+U", "program": "dft", "energy_above_hull_meV_per_atom": 77, "magnetic_order": "antiferromagnetic", "kind_of_order_is_decided_in_this_method": false}, "notes_on_the_results": {"notes": ["By Löwdin's projections in the DFT code, Os's d orbitals hold 5.44 electrons, and dxy + dx²−y² − (dxz + dyz)/2 − dz² is +0.27, with z along the axis of Vzz. These counts move charge from anions to cations, so they compare only between sites with like neighbours, and to about 0.03 electron. A positive imbalance makes Vzz more positive, but uneven p orbitals, which aren't counted, often outweigh it.", "The remaining notes are on the crystal's structure and ground state.", "The magnetic order is undecided, since the lowest states are too close to rank with confidence.", "The electrons with a U may settle in several states, and this is the lowest that a search found in this cell.", "The crystal has moments on Os, which has no U, and in our tests on such compounds so narrow a gap in r²SCAN+U was typically a seventh of HSE06's."]}, "run_times": {"this_property": ["r²SCAN+U single point with electric field gradients (24 atoms, 320 k-points, spin-polarised): 48 s on 16 vCPUs (Intel Xeon).", "r²SCAN+U single point (24 atoms, 320 k-points, spin-polarised): 64 s on 16 vCPUs (Intel Xeon).", "Together these used 30 vCPU-minutes."]}}